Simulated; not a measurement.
{"material": "amorphous Ga₀.₉Zr₀.₁O₁.₅₅ on monolayer WS₂", "family": "amorphous insulators on monolayer channels", "design": {"channel": "WS2", "host": "Ga", "guest": "Zr", "share": 0.1, "nitrogen": 0}, "what": "one periodic stack of amorphous Ga₀.₉Zr₀.₁O₁.₅₅ and monolayer WS₂, with two interfaces", "formula": "Ga46W12Zr5H8O83S24", "method": "A stack is periodic, with one perfect trigonal prismatic sheet of 12 formula units between the two faces of a film of the insulator. The film was melted and quenched alone by the learned potential PET-MAD, with every mass set to 25 u, and four hydrogens on each face, which extra anions balance (two H₂O in an oxide). Restraints kept it within 21 Å, the anions apart, and each hydrogen on an anion near its face. That potential, with D3's dispersion, laid the sheet on the film and set the stack's height. Then r²SCAN+rVV10 relaxed its atoms for up to about eight steps at Γ, and r²SCAN at one other k-point lined up the sheet and the film's middle by the potentials at their atoms. The insulator's edges are medians over 6 cells of the glass alone, which PET-MAD quenched and r²SCAN relaxed. They are from PBE0 with 1/ε∞ of exact exchange, in one snapshot of PET-MAD's zero-point and 300 K vibrations. The sheet is cut from the 2H crystal, as r²SCAN+rVV10 relaxes that. Its edges are the free sheet's in HSE06, each moved as spin–orbit coupling moves r²SCAN's. The code is our DFT code, but for the crystal, the spin–orbit shifts and the glass's ε∞, which are VASP's.", "check_against_measurements": {"summary": "This method failed its check, against 20 barriers for holes by photoemission on MoS₂ and WS₂ of one or more layers. A change of insulator was 1.31 eV off (root mean square), where 0.5 was allowed and predicting no change gives 1.28. The values were 1.0 eV off, and the worst, one each of TiO₂ and ZnO, 2.5 eV. Three changes of channel on silica were 0.95 eV off, against 0.57. Six conduction edges by internal photoemission were from 0.4 eV too low to 1.4 eV too high. These figures are from before hydrogen was tethered to the anions in the melt. The channel's gap, which the barrier for electrons subtracts, is unchecked, as are the density, the permittivity and the bonds.", "properties": {}}, "caveats": ["The barriers rest on the dipoles of the film's faces, which the potential and the assumed amount of hydrogen set, and the standard errors leave that out. The potential feels no long-range field, and nothing keeps a film unpolarised. So a stack's barriers are for the film's middle, between faces whose own can differ by 2 eV. An insulator that is grown on a sheet may meet it quite differently, and its screening of the sheet's gap isn't included.", "A stack has a gap if r²SCAN gives it over 0.3 eV at its one k-point. The others are averaged in, and the mean is unsound if they are the majority.", "By our own rule, a cell is partly crystallised if its cations' strongest Bragg peak is over half a perfect crystal's. Glassy ones have 0.15 to 0.4 of it, and some lie between.", "The hybrid's gaps of these glasses can miss those of real films by about 2 eV either way. Silica's is 9.9 eV against a measured 8.9 (Afanas'ev and Stesmans, 2000).", "The quick quench leaves defects in some films, such as molecules of water, or silicon with under four anions."], "this_stack": {"electron_barrier_ev": 0.312, "hole_barrier_ev": 2.519, "r2scan_gap_at_one_k_point_ev": 2.302}, "mean_of_all_stacks": {"electron_barrier_ev": -0.029, "hole_barrier_ev": 2.863, "percent_with_a_gap": 100.0}, "partly_crystallised": false, "strongest_bragg_peak_of_the_cations": 0.326, "closest_pair_across_without_hydrogen": {"atoms": "S–O", "angstrom": 2.84}, "hydrogens_on_no_anion": 0, "oxygens_with_two_or_more_hydrogens": 0, "quench_ps": 15.6, "structure_from_learned_potential": {"lattice_angstrom": [[10.97, 0.0, 0.0], [-5.485, 9.5, 0.0], [0.0, 0.0, 25.642]], "sites_fractional": [["W", 0.1635, 0.6628, 0.0606], ["S", 0.8312, 0.3299, 0.9996], ["S", 0.8302, 0.3293, 0.1217], ["W", 0.3323, 0.9967, 0.0597], ["S", 0.9971, 0.6625, 0.9995], ["S", 0.997, 0.6636, 0.121], ["W", 0.1644, 0.1633, 0.0599], ["S", 0.8309, 0.8292, 0.9994], ["S", 0.8318, 0.8298, 0.1213], ["W", 0.3313, 0.4967, 0.06], ["S", 0.9975, 0.163, 0.9994], ["S", 0.9985, 0.1625, 0.1213], ["W", 0.4981, 0.8298, 0.0601], ["S", 0.163, 0.4943, 0.0006], ["S", 0.1646, 0.497, 0.1214], ["W", 0.4978, 0.3293, 0.0604], ["S", 0.1646, 0.9963, 0.9991], ["S", 0.1657, 0.9968, 0.1206], ["W", 0.6646, 0.6631, 0.0606], ["S", 0.3319, 0.3301, 0.9991], ["S", 0.3305, 0.3307, 0.1202], ["W", 0.8307, 0.9962, 0.0604], ["S", 0.4983, 0.6628, 0.9993], ["S", 0.4971, 0.6628, 0.1211], ["W", 0.6644, 0.1627, 0.0602], ["S", 0.3305, 0.8284, 0.9991], ["S", 0.3313, 0.8305, 0.1206], ["W", 0.8312, 0.496, 0.0608], ["S", 0.4983, 0.1637, 0.9989], ["S", 0.4975, 0.1626, 0.1208], ["W", 0.9975, 0.8292, 0.0602], ["S", 0.6653, 0.4965, 0.0005], ["S", 0.6635, 0.496, 0.1218], ["W", 0.9963, 0.3284, 0.0609], ["S", 0.6646, 0.9962, 0.9991], ["S", 0.6641, 0.9963, 0.1214], ["O", 0.534, 0.6135, 0.8045], ["O", 0.5803, 0.0059, 0.4728], ["O", 0.1423, 0.6082, 0.8957], ["Ga", 0.0868, 0.3556, 0.4545], ["Ga", 0.6193, 0.8073, 0.8202], ["Ga", 0.7635, 0.0462, 0.4774], ["O", 0.7463, 0.6184, 0.5564], ["O", 0.2245, 0.524, 0.7144], ["O", 0.458, 0.4501, 0.543], ["O", 0.0647, 0.9141, 0.2663], ["O", 0.7074, 0.6666, 0.7073], ["O", 0.783, 0.2259, 0.7677], ["Ga", 0.2631, 0.1751, 0.491], ["Ga", 0.0058, 0.0442, 0.4158], ["Ga", 0.015, 0.0274, 0.5538], ["O", 0.3366, 0.2146, 0.8607], ["O", 0.0511, 0.6501, 0.5725], ["Ga", 0.374, 0.3111, 0.592], ["Ga", 0.8838, 0.2222, 0.8248], ["O", 0.7116, 0.7114, 0.3522], ["Ga", 0.7335, 0.7917, 0.4182], ["Zr", 0.8006, 0.8377, 0.6675], ["Ga", 0.6655, 0.2076, 0.3296], ["O", 0.9644, 0.0536, 0.6213], ["O", 0.6908, 0.4562, 0.7843], ["Ga", 0.7813, 0.5633, 0.4367], ["Ga", 0.3945, 0.8521, 0.7918], ["Ga", 0.9402, 0.9609, 0.8339], ["O", 0.3219, 0.6432, 0.599], ["O", 0.0988, 0.2307, 0.3979], ["O", 0.0565, 0.6484, 0.6679], ["O", 0.0776, 0.9378, 0.8732], ["Ga", 0.5029, 0.6299, 0.3469], ["Ga", 0.7115, 0.0593, 0.7252], ["Ga", 0.0569, 0.5185, 0.8317], ["Ga", 0.1468, 0.6396, 0.7275], ["O", 0.3674, 0.2143, 0.4299], ["O", 0.3944, 0.7109, 0.3305], ["O", 0.0033, 0.8715, 0.6802], ["O", 0.3841, 0.4814, 0.3912], ["O", 0.2157, 0.1675, 0.5635], ["O", 0.3353, 0.8264, 0.4083], ["Zr", 0.4291, 0.535, 0.4731], ["Ga", 0.2883, 0.2908, 0.3869], ["O", 0.5329, 0.2892, 0.5877], ["O", 0.8829, 0.3702, 0.8647], ["O", 0.4794, 0.8189, 0.8605], ["O", 0.3397, 0.3615, 0.7676], ["Ga", 0.3265, 0.646, 0.8729], ["O", 0.2928, 0.2104, 0.3227], ["Ga", 0.1888, 0.016, 0.3192], ["O", 0.3333, 0.4916, 0.8874], ["O", 0.0259, 0.9446, 0.3623], ["O", 0.0675, 0.2226, 0.7099], ["O", 0.3398, 0.8195, 0.5313], ["O", 0.8125, 0.3581, 0.5802], ["O", 0.2468, 0.662, 0.8077], ["Ga", 0.6148, 0.4257, 0.5292], ["O", 0.3013, 0.6208, 0.4746], ["Ga", 0.712, 0.5316, 0.3158], ["O", 0.5398, 0.7403, 0.5218], ["Ga", 0.6954, 0.6219, 0.7752], ["Ga", 0.4415, 0.8148, 0.4646], ["Ga", 0.3903, 0.3102, 0.7073], ["O", 0.0752, 0.3585, 0.8134], ["Ga", 0.2346, 0.6513, 0.3734], ["O", 0.3041, 0.8131, 0.7232], ["O", 0.7985, 0.9404, 0.2842], ["O", 0.8514, 0.7522, 0.4569], ["O", 0.9052, 0.5516, 0.4823], ["O", 0.2771, 0.945, 0.6258], ["O", 0.1338, 0.6951, 0.2179], ["Ga", 0.9706, 0.2106, 0.6475], ["O", 0.3443, 0.9965, 0.7906], ["Ga", 0.0612, 0.048, 0.7139], ["Ga", 0.864, 0.3709, 0.5099], ["Ga", 0.3797, 0.9891, 0.5622], ["Ga", 0.257, 0.4997, 0.6454], ["O", 0.8679, 0.6691, 0.282], ["O", 0.5886, 0.0199, 0.3019], ["Ga", 0.5166, 0.1515, 0.453], ["Ga", 0.4489, 0.3176, 0.2797], ["Ga", 0.4936, 0.8159, 0.5824], ["O", 0.3771, 0.0881, 0.5066], ["O", 0.605, 0.509, 0.4609], ["O", 0.2447, 0.3471, 0.4795], ["O", 0.3493, 0.3944, 0.6509], ["O", 0.5452, 0.7315, 0.4231], ["Ga", 0.1766, 0.3672, 0.7554], ["Ga", 0.0867, 0.8066, 0.6276], ["Zr", 0.4363, 0.4191, 0.8479], ["O", 0.5308, 0.5077, 0.2987], ["Ga", 0.9558, 0.488, 0.6249], ["O", 0.8522, 0.2885, 0.331], ["O", 0.6652, 0.3105, 0.4877], ["O", 0.8283, 0.9735, 0.7221], ["O", 0.798, 0.4972, 0.3744], ["O", 0.5836, 0.9102, 0.7712], ["O", 0.0741, 0.0422, 0.4816], ["O", 0.5114, 0.2485, 0.6911], ["Ga", 0.2, 0.6226, 0.537], ["O", 0.6092, 0.4783, 0.8893], ["O", 0.5333, 0.1152, 0.3828], ["O", 0.6472, 0.8009, 0.6143], ["O", 0.7895, 0.156, 0.6599], ["O", 0.6212, 0.3324, 0.2961], ["O", 0.0925, 0.4833, 0.4029], ["Ga", 0.9304, 0.6917, 0.5287], ["Ga", 0.2364, 0.0549, 0.8265], ["O", 0.9852, 0.5452, 0.7702], ["O", 0.8502, 0.0567, 0.8502], ["Ga", 0.4311, 0.928, 0.3478], ["O", 0.8157, 0.9838, 0.4179], ["Ga", 0.7073, 0.767, 0.548], ["Ga", 0.9481, 0.4606, 0.3574], ["O", 0.0009, 0.8526, 0.5701], ["O", 0.0668, 0.3961, 0.6263], ["O", 0.3881, 0.2421, 0.2165], ["Ga", 0.8874, 0.8447, 0.3038], ["O", 0.7837, 0.7905, 0.8205], ["O", 0.28, 0.9169, 0.3122], ["O", 0.8028, 0.4038, 0.6761], ["O", 0.5459, 0.0117, 0.5903], ["O", 0.821, 0.9566, 0.5277], ["Zr", 0.6482, 0.2238, 0.6364], ["O", 0.0821, 0.0323, 0.7855], ["O", 0.5536, 0.0533, 0.6936], ["O", 0.064, 0.4436, 0.5172], ["Zr", 0.361, 0.015, 0.7027], ["Ga", 0.8001, 0.4061, 0.7473], ["O", 0.0844, 0.6342, 0.3309], ["Ga", 0.0768, 0.7449, 0.2758], ["O", 0.251, 0.1201, 0.7023], ["O", 0.8846, 0.2353, 0.471], ["H", 0.8676, 0.0315, 0.271], ["H", 0.2327, 0.7589, 0.2131], ["H", 0.6545, 0.9842, 0.2976], ["H", 0.2873, 0.1862, 0.2155], ["H", 0.7991, 0.3788, 0.8649], ["H", 0.6824, 0.5754, 0.895], ["H", 0.0945, 0.9576, 0.9102], ["H", 0.106, 0.5503, 0.9269]]}, "structure_after_r2scan": {"lattice_angstrom": [[10.97, 0.0, 0.0], [-5.485, 9.5, 0.0], [0.0, 0.0, 25.642]], "sites_fractional": [["W", 0.1821, 0.6991, 0.0646], ["S", 0.85, 0.3658, 0.0031], ["S", 0.8487, 0.3645, 0.1257], ["W", 0.3503, 0.0317, 0.0637], ["S", 0.0156, 0.6978, 0.0028], ["S", 0.0155, 0.6996, 0.1254], ["W", 0.1831, 0.1992, 0.0638], ["S", 0.8487, 0.8648, 0.0025], ["S", 0.8497, 0.8654, 0.1254], ["W", 0.3504, 0.5316, 0.0639], ["S", 0.0159, 0.1987, 0.0028], ["S", 0.0161, 0.1975, 0.1254], ["W", 0.5157, 0.865, 0.0638], ["S", 0.1821, 0.5307, 0.0045], ["S", 0.1833, 0.5318, 0.1254], ["W", 0.5155, 0.3641, 0.0643], ["S", 0.1827, 0.0318, 0.0027], ["S", 0.1827, 0.0313, 0.1246], ["W", 0.6827, 0.6992, 0.0644], ["S", 0.3503, 0.365, 0.0026], ["S", 0.3494, 0.366, 0.1249], ["W", 0.8493, 0.0316, 0.0639], ["S", 0.5163, 0.6985, 0.0026], ["S", 0.5157, 0.6987, 0.1254], ["W", 0.6828, 0.1983, 0.0637], ["S", 0.3487, 0.864, 0.0026], ["S", 0.3495, 0.8655, 0.1254], ["W", 0.85, 0.5321, 0.0646], ["S", 0.5165, 0.1987, 0.0024], ["S", 0.5169, 0.1976, 0.1249], ["W", 0.0151, 0.8645, 0.0637], ["S", 0.6833, 0.5323, 0.0042], ["S", 0.6823, 0.5316, 0.1257], ["W", 0.0152, 0.364, 0.0647], ["S", 0.6827, 0.0315, 0.0025], ["S", 0.6824, 0.0315, 0.1251], ["O", 0.5324, 0.6108, 0.8021], ["O", 0.5756, 0.9976, 0.4711], ["O", 0.1434, 0.5992, 0.8943], ["Ga", 0.0814, 0.3457, 0.4541], ["Ga", 0.6191, 0.8045, 0.8186], ["Ga", 0.7581, 0.0366, 0.4763], ["O", 0.7414, 0.6089, 0.5549], ["O", 0.2215, 0.5177, 0.7132], ["O", 0.4526, 0.44, 0.5416], ["O", 0.0581, 0.902, 0.2641], ["O", 0.71, 0.6648, 0.7063], ["O", 0.7796, 0.2211, 0.766], ["Ga", 0.2586, 0.1672, 0.4904], ["Ga", 0.0, 0.0337, 0.4146], ["Ga", 0.0099, 0.0204, 0.5526], ["O", 0.3382, 0.2113, 0.8573], ["O", 0.0482, 0.6457, 0.5704], ["Ga", 0.3696, 0.3021, 0.591], ["Ga", 0.8794, 0.2176, 0.8234], ["O", 0.7056, 0.6998, 0.3522], ["Ga", 0.7277, 0.781, 0.418], ["Zr", 0.8, 0.8343, 0.666], ["Ga", 0.6587, 0.1974, 0.3289], ["O", 0.9618, 0.0496, 0.6199], ["O", 0.6807, 0.448, 0.7806], ["Ga", 0.7767, 0.555, 0.4352], ["Ga", 0.3915, 0.8458, 0.7904], ["Ga", 0.9382, 0.9572, 0.8325], ["O", 0.3179, 0.6348, 0.5978], ["O", 0.0938, 0.2208, 0.3977], ["O", 0.0537, 0.6427, 0.6662], ["O", 0.0767, 0.9399, 0.8729], ["Ga", 0.4972, 0.6197, 0.346], ["Ga", 0.7072, 0.0531, 0.7236], ["Ga", 0.0535, 0.513, 0.8305], ["Ga", 0.1435, 0.6331, 0.726], ["O", 0.3655, 0.2101, 0.4299], ["O", 0.3857, 0.6974, 0.3296], ["O", 0.0036, 0.8679, 0.6789], ["O", 0.3786, 0.4716, 0.3905], ["O", 0.211, 0.1581, 0.5627], ["O", 0.33, 0.8167, 0.4075], ["Zr", 0.4237, 0.5257, 0.4722], ["Ga", 0.2829, 0.2813, 0.3858], ["O", 0.5279, 0.279, 0.5862], ["O", 0.8791, 0.3659, 0.8629], ["O", 0.4763, 0.8115, 0.8585], ["O", 0.3396, 0.358, 0.7665], ["Ga", 0.3258, 0.6365, 0.8701], ["O", 0.2869, 0.2002, 0.3223], ["Ga", 0.1811, 0.0068, 0.3171], ["O", 0.3403, 0.4871, 0.8862], ["O", 0.0175, 0.935, 0.36], ["O", 0.0657, 0.2177, 0.7089], ["O", 0.337, 0.8117, 0.5303], ["O", 0.8088, 0.3531, 0.5788], ["O", 0.2439, 0.6546, 0.8059], ["Ga", 0.6102, 0.4172, 0.5279], ["O", 0.2962, 0.6122, 0.4734], ["Ga", 0.7055, 0.5204, 0.3146], ["O", 0.5357, 0.7309, 0.5208], ["Ga", 0.6956, 0.6197, 0.7745], ["Ga", 0.4375, 0.8062, 0.4634], ["Ga", 0.3911, 0.3071, 0.7064], ["O", 0.0716, 0.3525, 0.8121], ["Ga", 0.2284, 0.6403, 0.3738], ["O", 0.3, 0.8067, 0.7218], ["O", 0.7827, 0.9151, 0.2795], ["O", 0.8496, 0.7444, 0.4563], ["O", 0.8988, 0.5421, 0.4811], ["O", 0.2733, 0.9384, 0.6243], ["O", 0.135, 0.6779, 0.2208], ["Ga", 0.9672, 0.2054, 0.6468], ["O", 0.3397, 0.9889, 0.7891], ["Ga", 0.061, 0.0439, 0.7123], ["Ga", 0.8596, 0.3628, 0.5088], ["Ga", 0.3778, 0.982, 0.5612], ["Ga", 0.2535, 0.492, 0.6444], ["O", 0.8634, 0.6568, 0.2819], ["O", 0.5807, 0.0098, 0.3013], ["Ga", 0.5104, 0.1435, 0.4517], ["Ga", 0.442, 0.3072, 0.2786], ["Ga", 0.4898, 0.8074, 0.5814], ["O", 0.3712, 0.0775, 0.5052], ["O", 0.6015, 0.5037, 0.4597], ["O", 0.2384, 0.3388, 0.4799], ["O", 0.3469, 0.3882, 0.6496], ["O", 0.5396, 0.723, 0.4222], ["Ga", 0.1756, 0.3617, 0.7547], ["Ga", 0.0831, 0.8005, 0.6257], ["Zr", 0.4432, 0.4161, 0.8461], ["O", 0.5241, 0.497, 0.2976], ["Ga", 0.9523, 0.4824, 0.6234], ["O", 0.845, 0.278, 0.3314], ["O", 0.6596, 0.3013, 0.4864], ["O", 0.8259, 0.9693, 0.7205], ["O", 0.7906, 0.4855, 0.3735], ["O", 0.5799, 0.9041, 0.7693], ["O", 0.07, 0.0336, 0.4806], ["O", 0.5101, 0.2431, 0.69], ["Ga", 0.1961, 0.6148, 0.5358], ["O", 0.6209, 0.4701, 0.8843], ["O", 0.5245, 0.1059, 0.3816], ["O", 0.6438, 0.7927, 0.6132], ["O", 0.786, 0.1499, 0.6586], ["O", 0.6138, 0.321, 0.2948], ["O", 0.0855, 0.4717, 0.4027], ["Ga", 0.9255, 0.6855, 0.5264], ["Ga", 0.2346, 0.0505, 0.8246], ["O", 0.9814, 0.5389, 0.7687], ["O", 0.8433, 0.0495, 0.847], ["Ga", 0.4226, 0.9185, 0.347], ["O", 0.8101, 0.9732, 0.4171], ["Ga", 0.7027, 0.7576, 0.5474], ["Ga", 0.942, 0.4507, 0.3571], ["O", 0.9904, 0.8436, 0.5699], ["O", 0.0632, 0.3906, 0.6255], ["O", 0.3723, 0.2225, 0.2175], ["Ga", 0.8804, 0.8313, 0.3022], ["O", 0.7834, 0.788, 0.8182], ["O", 0.2696, 0.9047, 0.3124], ["O", 0.8002, 0.3987, 0.6747], ["O", 0.5429, 0.0029, 0.5891], ["O", 0.816, 0.9474, 0.5266], ["Zr", 0.6453, 0.2187, 0.6355], ["O", 0.0799, 0.0272, 0.7838], ["O", 0.5493, 0.0472, 0.692], ["O", 0.0592, 0.4358, 0.5166], ["Zr", 0.3568, 0.0084, 0.7013], ["Ga", 0.7952, 0.4002, 0.7461], ["O", 0.0793, 0.6236, 0.3312], ["Ga", 0.0751, 0.7364, 0.2757], ["O", 0.2507, 0.1173, 0.7009], ["O", 0.8798, 0.2256, 0.4709], ["H", 0.8359, 0.9839, 0.2531], ["H", 0.2031, 0.6543, 0.2339], ["H", 0.6447, 0.9728, 0.2954], ["H", 0.271, 0.1779, 0.2165], ["H", 0.7961, 0.3758, 0.8652], ["H", 0.6518, 0.523, 0.9164], ["H", 0.0948, 0.964, 0.9095], ["H", 0.1083, 0.5437, 0.9259]]}, "definitions": "The barrier for holes is the channel's valence edge less the insulator's, and that for electrons is the insulator's conduction edge less the channel's. By our own rule, the glass's valence edge passes over one filled level for every 20 anions, which in oxides usually puts it 0.2 to 0.7 eV under the highest, and with nitrogen can put it further. Its conduction edge passes over up to as many empty levels that are spread over fewer than ten atoms.", "run_times": ["r²SCAN and HSE06 on the channel in our DFT code, 2 runs (3 to 12 atoms): 22 to 28 s each on 16 vCPUs (AMD EPYC, Intel Xeon).", "melt, quench and vibrations of the glass with PET-MAD, 6 runs (120 atoms): 2,066 to 2,532 s each on 4 vCPUs (AMD EPYC).", "r²SCAN relaxation of the glass in our DFT code, 6 runs (120 atoms): 149 to 357 s each on 16 vCPUs (AMD EPYC, Intel Xeon).", "levels of the glass in our DFT code, once with HSE06 and twice with dielectric-dependent PBE0, 6 runs (120 atoms): 392 to 522 s each on 16 vCPUs (AMD EPYC).", "melt and quench of the film with PET-MAD, 16 runs (142 atoms): 2,165 to 2,818 s each on 4 vCPUs (AMD EPYC).", "relaxation of the sheet on the film with PET-MAD and D3, 16 runs (178 atoms): 409 to 990 s each on 4 vCPUs (AMD EPYC).", "r²SCAN+rVV10 relaxation of the stack in our DFT code, 16 runs (178 atoms): 64 to 151 s each on 16 vCPUs (AMD EPYC, Intel Xeon)."]}